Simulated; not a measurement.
{"formula": "PdAuF5", "space_group": "C2/c", "property": "Mössbauer parameters", "of": {"nucleus": "197Au"}, "method": {"name": "r²SCAN", "program": "dft", "known_error": "Those of linear gold(I) were 11 to 38% too small, and those of square-planar gold(III) up to 1.9 mm/s off, most of all where the measured one is near zero. These runs use the DFT code's usual PAW data, as the ground state did."}, "notes": ["The hyperfine field rests on the calculated magnetic order, leaves out its orbital and dipolar parts, which can be as large, and isn't given as a value. It has hardly been tested at this nucleus, and may be several times off.", "Spin–orbit coupling is left out, which can move the gradients at and beside Au. In our tests it moved some heavy elements' by next to nothing, and Bi's in Bi₂Se₃ by over half.", "The gradients are those of the magnetic state, whose order, uneven filling of the orbitals or slight distortion can give a site a gradient or an asymmetry that the structure's symmetry forbids.", "Where the asymmetry is near 1, the signs and Vzz's axis say little.", "The line was fitted to shifts from −1.47 to +2.45 mm/s, so one outside that range may be further off.", "The remaining notes are on the crystal's structure and ground state.", "The ground state's band edges weren't searched for again with spin–orbit coupling, so its gap with that may be too wide. The ground state's two gaps alone don't show whether spin–orbit coupling has inverted the bands.", "With spin–orbit coupling a gap in r²SCAN is usually too narrow, unless the bands are inverted, so it needn't be nearer the real one than the gap without.", "r²SCAN can choose the wrong magnetic order, or give one to a crystal that really has none."], "caution": "The crystal's structure or ground state is in some doubt; see the notes after the results.", "structure": {"cell": {"a": 6.106, "b": 9.678, "c": 7.62, "beta": 102.6}, "sites": [["Pd", "4a", 0, 0, 0], ["Au", "4e", 0, 0.3608, 0.25], ["F", "4e", 0, 0.925, 0.25], ["F", "8f", 0.0597, 0.1972, 0.4288], ["F", "8f", 0.1737, 0.4792, 0.9238]], "relaxed_in": "r²SCAN", "starting_structure": "a calculated one from the Alexandria database"}, "values": {"sites": {"Au": {"isomer_shift_mm_per_s": null, "quadrupole_splitting_mm_per_s": -1.27, "Vzz_1e21_V_per_m2": -10.8, "asymmetry": 0.83, "Vzz_axis": "at 83° to its shortest bond (to F)", "contact_hyperfine_field_T": null}}}, "ground_state": {"method": "r²SCAN", "program": "dft", "energy_above_hull_meV_per_atom": null, "magnetic_order": "antiferromagnetic"}, "notes_on_the_results": {"notes": ["The parameters are for atoms at rest. Velocities are for the γ ray of 77.3 keV. The splitting has the sign of eQVzz, for the ground level's tabulated quadrupole moment Q of +547 mb (Stone, IAEA, INDC(NDS)-0833, 2021).", "At Au the isomer shift comes out as −5.53 mm/s.", "At Au the calculation gives a contact hyperfine field of size 133.2 T.", "By Löwdin's projections in the DFT code, Au's d orbitals hold 9.26 electrons, and dxy + dx²−y² − (dxz + dyz)/2 − dz² is −0.54, with z along the axis of Vzz. These counts move charge from anions to cations, so they compare only between sites with like neighbours, and to about 0.03 electron. A positive imbalance makes Vzz more positive, but uneven p orbitals, which aren't counted, often outweigh it.", "The isomer shift is against a source in Pt, from the density at the nucleus by a straight line that is fitted to the measured shifts of 12 sites. It misses those by nearly a fifth of their range, so the shift isn't given as a value.", "The remaining notes are on the crystal's structure and ground state.", "Without a U, the gap in r²SCAN of a compound with moments on an open d shell can be several times too narrow.", "We don't give the energy above the hull, which is in doubt."]}, "run_times": {"this_property": ["r²SCAN single point with electric field gradients (28 atoms, 80 k-points, spin-polarised): 56 s on 16 vCPUs (Intel Xeon).", "r²SCAN single point (28 atoms, 80 k-points, spin-polarised): 90 s on 16 vCPUs (AMD EPYC).", "Together these used 39 vCPU-minutes."]}}